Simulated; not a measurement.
{"formula": "Ni2SbSe3", "space_group": "R-3m", "property": "electric field gradients and quadrupole couplings", "method": {"name": "r²SCAN+rVV10", "program": "our DFT code", "known_error": "In our tests on 74 crystals, 83 quadrupole couplings of various elements lay typically 10% from the measured ones, and within 25% four times in five, though small ones can be far off."}, "notes": ["The gradients are for atoms at rest. Vzz is the tensor's principal value of largest size. A coupling is the size of eQVzz/h, for the isotope's tabulated quadrupole moment Q (Stone, IAEA, INDC(NDS)-0833, 2021). A site's number counts its element's sites in the structure's order.", "Spin–orbit coupling is left out, which can move the gradients at and beside Sb. In our tests it moved some heavy elements' by next to nothing, and Bi's in Bi₂Se₃ by over half."], "caution": "Some of these results are doubtful; see the notes after them.", "structure": {"cell": {"a": 6.958, "c": 16.687}, "sites": [["Ni", "3a", 0, 0, 0], ["Ni", "9e", 0.5, 0, 0], ["Sb", "6c", 0, 0, 0.2343], ["Se", "18h", 0.1655, 0.8345, 0.5918]], "relaxed_in": "r²SCAN+rVV10", "starting_structure": "a calculated one from the Alexandria database"}, "values": {"sites": {"Ni1": {"Vzz_1e21_V_per_m2": null}, "Ni2": {"Vzz_1e21_V_per_m2": 1.24, "asymmetry": 0.8, "isotope": "61Ni", "quadrupole_coupling_size_MHz": 4.85, "highest_NQR_line_MHz": 2.67}, "Sb": {"Vzz_1e21_V_per_m2": -3.42, "asymmetry": 0.0, "Vzz_axis": "along c", "isotope": "121Sb", "quadrupole_coupling_size_MHz": 44.9, "highest_NQR_line_MHz": 13.5}, "Se": {"Vzz_1e21_V_per_m2": 4.86, "asymmetry": 0.57}}}, "ground_state": {"method": "r²SCAN+rVV10", "program": "our DFT code", "energy_above_hull_meV_per_atom": 102, "magnetic_order": "none"}, "notes_on_the_results": {"notes": ["In 10²¹ V/m², Vzz comes out as −0.01 (asymmetry 0.00) at Ni1. That isn't given as a value, since it changes much with the k-points.", "At Sb, a coarser mesh of k-points changes the gradient by 12%.", "By Löwdin's projections, Sb's p orbital along the axis of Vzz holds 1.05 electrons, and the two across it 1.02 each on average. These counts move charge from anions to cations, so they compare only between sites with like neighbours, and to about 0.03 electron. In our tests an imbalance of under 0.2 electron followed the gradient poorly.", "The gradient at Ni2 is less sure than the known error says. In our repeats of gradients over 0.3 × 10²¹ V/m² that passed our other checks, our DFT code's and VASP's sizes differed by over a quarter at 17 of 48 sites of Ni and 12 of 44 of Ir, against 4% of all others.", "At Ni2 and Se, a coarser mesh of k-points may change the gradient by up to a quarter, or by 0.04 × 10²¹ V/m² where it is small.", "Where the asymmetry is near 1, Vzz's sign and axis say little."]}, "run_times": {"this_property": ["Our DFT code, r²SCAN+rVV10 single point with electric field gradients, 2 runs (12 atoms): 10 s (7×7×7 k-mesh) and 27 s (1,024 k-points) on 16 vCPUs (Intel Xeon).", "Our DFT code, r²SCAN+rVV10 single point (12 atoms, 432 k-points): 9 s on 16 vCPUs (AMD EPYC).", "Together these used 12 vCPU-minutes."]}}